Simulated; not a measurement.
{"formula": "VCoNi6", "space_group": "Amm2", "property": "relaxed structure and formation energy", "method": {"name": "r²SCAN", "program": "dft", "known_error": "On magnetic metals in our tests, it missed measured formation enthalpies by 0.08 eV per atom and volumes by 2% on average. Its competing phases and elements may have used any of our builds. Put on one zero, their energies agreed within 0.13 meV per atom in nine of ten, but about one magnetic run in fifty ended in another state."}, "notes": ["A learned potential took the relaxation's first steps, and DFT finished it. No distortion of lower symmetry was looked for, except any that an order of spins or orbitals brings, so the crystal may be unstable against one.", "The hull is built from a list of measured and predicted phases of these elements, in the same method. Most of those were relaxed by a learned potential and then loosely by DFT, which in a few left the potential's cell as it was.", "In our tests the cohesive energies of 22 transition metals missed by 0.4 eV per atom on average, and a compound carries its elements' errors in proportion.", "The states at the Fermi level are averaged over about 0.1 eV.", "A label such as Ni1 counts that element's sites, in the structure's order.", "The formation energy is relative to bcc V, ferromagnetic fcc Co (lower in r²SCAN than its usual form) and ferromagnetic fcc Ni.", "Our list of phases has no other structure of this formula, so none was compared.", "r²SCAN puts the magnetic metals Cr, Fe and Co too low in energy beside many of their compounds, so one that has been made can seem unstable, most of all where that element is among its competing phases. In our tests, the formation energies of CoSb, Co₂P, Zr₂Co, HfCo₂, FeGe, FeSi and Cr₃Si lay about 0.1 to 0.2 eV per atom above measured ones, but those of Pt's alloys with Cr or Fe (CrPt₃, FePt, FePt₃ and Fe₃Pt) lay about as far below.", "r²SCAN can give a metal moments that are too large, or that the real one lacks, and can choose the wrong order."], "structure": {"cell": {"a": 3.461, "b": 7.111, "c": 6.987}, "sites": [["V", "2a", 0, 0, 0], ["Co", "2b", 0.5, 0, 0.2504], ["Ni", "2a", 0, 0, 0.4982], ["Ni", "2b", 0.5, 0, 0.75], ["Ni", "4d", 0, 0.25, 0.2492], ["Ni", "4e", 0.5, 0.2497, 0.4994]], "relaxed_in": "r²SCAN", "before_relaxation": {"source": "a calculated one from the Alexandria database", "space_group": "Amm2", "cell": {"a": 3.491, "b": 7.159, "c": 7.066}, "sites": [["V", "2a", 0, 0, 0], ["Co", "2b", 0.5, 0, 0.2478], ["Ni", "2a", 0, 0, 0.497], ["Ni", "2b", 0.5, 0, 0.7492], ["Ni", "4d", 0, 0.2488, 0.2482], ["Ni", "4e", 0.5, 0.2498, 0.4979]]}}, "values": {"formation_energy_eV_per_atom": -0.067, "energy_above_hull_meV_per_atom": 52, "cohesive_energy_eV_per_atom": 4.73, "band_gap_eV": 0.0, "states_at_fermi_level_per_eV_per_atom": 0.88, "unenhanced_sommerfeld_coefficient_mJ_per_K2_per_mol_of_atoms": 2.08, "density_g_per_cm3": 8.92, "volume_Å3_per_atom": 10.75, "magnetic_order": "ferrimagnetic", "kind_of_order_is_decided_in_this_method": true, "net_moment_μB_per_formula_unit": 3.19, "dimensions_of_bonding": 3, "is_polar": true, "nearest_neighbours_Å": {"Co–Ni": 2.45, "Ni–Ni": 2.46, "V–Ni": 2.46}, "neighbours": {"V": "10 Ni at 2.46 to 2.50 Å and 2 Co at 2.46 Å [cuboctahedron]", "Co": "10 Ni at 2.45 to 2.50 Å and 2 V at 2.46 Å [cuboctahedron]", "Ni1": "2 Co at 2.45 Å and 10 Ni at 2.47 to 2.50 Å [cuboctahedron]", "Ni2": "2 V at 2.46 Å and 10 Ni (2 at 2.47, 4 at 2.48 and 4 at 2.49 Å) [cuboctahedron]", "Ni3": "8 Ni at 2.46 to 2.50 Å, 2 Co at 2.48 Å and 2 V at 2.49 and 2.50 Å [cuboctahedron]", "Ni4": "8 Ni (4 at 2.46, 2 at 2.48 and 2 at 2.49 Å), 2 V at 2.48 Å and 2 Co at 2.49 and 2.50 Å [cuboctahedron]"}, "shortest_distances_of_other_pairs_Å": {"V–V": 3.46, "Co–Co": 3.46}, "lowest_mixture_of_other_formulas": [{"formula": "VNi3", "space_group": "I4/mmm", "share_of_atoms": 0.5, "formation_energy_eV_per_atom": -0.223, "structure_is_from": "the Materials Project"}, {"formula": "CoNi8", "space_group": "I4/mmm", "share_of_atoms": 0.321, "formation_energy_eV_per_atom": -0.007, "structure_is_from": "Alexandria"}, {"formula": "CoNi", "space_group": "Pmma", "share_of_atoms": 0.179, "formation_energy_eV_per_atom": -0.024, "structure_is_from": "our own calculations"}], "energy_above_that_mixture_meV_per_atom": 52}, "run_times": {"relaxation_and_ground_state": ["The learned potential PET-OMat, first guess at the structure, which DFT may not use (8 atoms): 8 s on 4 vCPUs (Intel Xeon).", "r²SCAN single point (8 atoms, 120 k-points, spin-polarised): 60 s on 4 vCPUs (AMD EPYC).", "r²SCAN single point, 2 runs (16 atoms, 180 k-points, spin-polarised, light settings): 2.1 min each on 16 vCPUs (AMD EPYC).", "r²SCAN relaxation (8 atoms, 448 k-points, spin-polarised, 5 steps): 18 s on 16 vCPUs (AMD EPYC).", "r²SCAN single point, 10 runs (light settings): from 13 s (8 atoms, 350 k-points) to 78 s (16 atoms, 180 k-points, spin-polarised) on 4 vCPUs (AMD EPYC), summing to 4.8 min.", "r²SCAN single point, 11 runs (spin-polarised): from 20 s (16 atoms, 180 k-points, light settings) to 81 s (16 atoms, 192 k-points, light settings) on 16 vCPUs (AMD EPYC), summing to 6.2 min.", "r²SCAN single point, with its SCF unconverged, 2 runs (16 atoms, 180 k-points, spin-polarised, light settings): 7.4 min each on 4 vCPUs (AMD EPYC).", "r²SCAN single point with band energies (8 atoms, 1,008 k-points, bands at 386 k-points, spin-polarised): 27 s on 16 vCPUs (AMD EPYC).", "Together these used 4.4 vCPU-hours."]}}